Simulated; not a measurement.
{"formula": "Sr2TbAlSe5", "space_group": "Cmc2_1", "property": "point defect", "of": {"defect": "Li on Sr's site", "site": ["Sr", "4a", 0, 0.1168, 0]}, "method": {"name": "HSE06 supercell at one k-point, with the atoms held where r²SCAN+rVV10 left them after a search in PBEsol, and corrected for its size", "program": "VASP 6.6.1, with our DFT code for the band gap and the permittivities, and pydefect 0.10.1 for the correction", "known_error": "Only two deep acceptors' levels were checked, which were 0.06 and 0.13 eV deeper than measured; it binds localised holes less deeply than our study in r²SCAN, by up to 2 eV in the widest gaps."}, "notes": ["Charges from +1 to −1 were calculated, in a supercell of 54 atoms whose images lie 11.0 Å apart. There, at one mean-value k-point, away from Γ, VASP relaxed eleven defect structures with PBEsol, and then, with r²SCAN+rVV10, the best at each charge that the defect held. A relaxation stops, often at its first step in the second functional, once it is predicted to gain under 4 meV more in the first or 8 meV in the second, and that gain is counted. One that runs out of steps may have up to 50 meV left. The size correction (after Kumagai and Oba) uses a static permittivity of 12.5 to 13.1 by axis. Of two sites it is on the one that is lowest at a charge of −1, by 0.01 eV in PBEsol. Its other charges were started only there, and on another site its levels may differ.", "This Li has no valence electron left to give once the defect's charge is −1, so at +1 the further holes are on the host's atoms. Only the nearest neighbours are listed, so longer bonds may be left out.", "The remaining notes are on the crystal's structure and ground state.", "Tb is calculated as trivalent, with its 4f electrons held in the core, so their moment and levels are left out. Its PAW file is pslibrary's, regenerated with an added f projector that was set by agreement with VASP.", "The gap in r²SCAN+rVV10 is usually too narrow, but the 4f levels that are left out, above all Pr's and Tb's, can really lie inside a wide gap, and make the real one narrower still."], "caution": "Some of these results are doubtful; see the notes after them.", "structure": {"cell": {"a": 4.088, "b": 18.367, "c": 12.823}, "sites": [["Sr", "4a", 0, 0.1168, 0], ["Sr", "4a", 0, 0.1248, 0.3561], ["Tb", "4a", 0, 0.2064, 0.655], ["Al", "4a", 0, 0.4425, 0.2549], ["Se", "4a", 0, 0.0423, 0.6505], ["Se", "4a", 0, 0.2941, 0.0053], ["Se", "4a", 0, 0.3166, 0.3137], ["Se", "4a", 0, 0.356, 0.6761], ["Se", "4a", 0, 0.4975, 0.9148]], "relaxed_in": "r²SCAN+rVV10", "starting_structure": "a calculated one from the Alexandria database"}, "values": {"host_band_gap_eV": 2.46, "stable_charges": null, "transition_levels": [{"charges": "+1/-1", "above_valence_band_eV": null, "below_conduction_band_eV": null}]}, "ground_state": {"method": "r²SCAN+rVV10", "program": "our DFT code", "energy_above_hull_meV_per_atom": 8, "magnetic_order_without_4f_moments": "none"}, "notes_on_the_results": {"notes": ["VASP then ran HSE06 on three of the defect's structures and on the perfect cell, with the atoms held. Those are the states that were stable in r²SCAN or might become so, and the hybrid hasn't tested any other charge. The valence-band top is the perfect cell's highest level, moved by r²SCAN's step from its k-point to the true top, and the gap of 2.5 eV is HSE06's by our DFT code. The 4f electrons of Tb are held in the core, so any band edge, level or trapping that they would bring is left out.", "As the Fermi level rises through the gap, the defect's charge seems to go from +1 to −1. (+1/−1) isn't settled: at a charge of 0, the study in r²SCAN, with self-interaction taken out, traps its hole, and the hybrid binds it less than that study does, and by under 0.6 eV if at all, on a structure from that study. Whatever that state's energy, the charges +1 and −1 cross 0.38 eV above the valence-band top and 2.08 eV below the conduction-band bottom, so the acceptor level is at least that deep. The charge of +1 may not be stable at all, since the state at a charge of 0 may lie lower.", "Counting from the valence-band top, the study from r²SCAN+rVV10's energies, in the same gap, has (+1/0) unsettled at 0.03 eV; (0/−1) at 0.48 eV. That study's energy at a charge of 0 isn't plain r²SCAN's, whose self-interaction tends to spread a carrier. The trapped hole's energy is taken from its orbital, as calculated in the same structure without that carrier.", "At a charge of −1, it has 5 Se at 2.68 to 3.18 Å, where Sr had 8 Se at 3.09 to 3.50 Å (of which 3 Se are now 4.02 to 4.24 Å away), and lies 1.0 Å off the site. At a charge of +1, it has 5 Se at 2.60 to 2.88 Å, where Sr had 8 Se at 3.09 to 3.50 Å (of which 3 Se are now 4.02 to 4.67 Å away), and lies 1.2 Å off the site, and 2 Se atoms have moved 0.8 Å towards the defect's site, and two Se have formed a bond of 2.43 Å.", "With self-interaction taken out, the study in r²SCAN traps a hole 0.48 eV from the valence-band top, at a charge of 0. Methods can differ by half an eV or more on such a carrier, even on one structure.", "These further numbers aren't settled. A state at a charge of 0 isn't counted, since a carrier is bound less than in r²SCAN with its self-interaction taken out. If it is counted, then by HSE06's own states, at +1, 0 and −1, the metastable (0/−1) lies 0.24 eV above the valence-band top.", "HSE06 often makes so wide a gap too narrow, by a few tenths of an eV or, in the widest, by over 2 eV, so levels may lie further from one edge or both than is given, and one just inside the true gap may be missed."]}, "run_times": {"this_property": ["Our DFT code, r²SCAN single point, 2 runs (18 atoms): 32 s (20 k-points) and 84 s (80 k-points) on 4 vCPUs (Intel Xeon).", "Our DFT code, r²SCAN single point with band energies (18 atoms, 20 k-points, bands at 48 k-points): 29 s on 16 vCPUs (Intel Xeon).", "Our DFT code, r²SCAN single point with band energies, 2 runs (18 atoms): 26 s (20 k-points, bands at 9 k-points) and 61 s (81 k-points, bands at 4 k-points) on 4 vCPUs (Intel Xeon).", "Our DFT code, HSE06 single point (18 atoms, 20 k-points): 3.3 min on 16 vCPUs (Intel Xeon).", "Our DFT code, r²SCAN DFPT Γ-point phonons, permittivity and Born charges with their ground state (18 atoms, 40 k-points, 384-point k-mesh for the field's response in a reduced basis): 40 min on 16 vCPUs (Intel Xeon).", "pydefect, finite-size charge corrections, 24 runs: 2 to 3 s each on 4 vCPUs (AMD EPYC), summing to 62 s.", "Its runs, timed or not, include those on the perfect crystal, and the semilocal search for the defect's structures."]}}